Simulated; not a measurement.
{"property": "core-level binding energies and their shifts (XPS)", "surface": "bare NiSi(010), in the setting Pnma, whose b is the shortest axis", "species": "SiBr4 (silicon tetrabromide), adsorbed whole. 1 of its Br is bonded to 1 Ni of the surface.", "structure_from": "r²SCAN+rVV10 in our DFT code relaxed it, after a search with a learned potential. It's the lowest structure found in which the adsorbate stays whole, but the search also met a lower product of a reaction. In that functional it lies at -0.81 eV from the clean slab and the free adsorbate.", "series": ["Core levels after adsorption of the compounds SiX4 on bare NiSi(010), in the setting Pnma, whose b is the shortest axis, changing the ligands", "Core levels after adsorption of SiBr4 on bare silicides and aluminides, changing the compound"], "slab": "The slab was cut from the bulk crystal, with 5 atomic layers. The lowest 2 are held at the bulk's places. Here its cell has 40 Ni, 41 Si and 4 Br in all, on 1.13 nm², which makes 0.89 of the added species per nm². This five-layer slab takes a (1×2) distortion of up to 0.5 Å, which is calculated and not a measured one, and an adsorbate can change it. The clean face is metastable, as a rearranged form of a slab of 80 atoms lies about 0.1 eV lower in r²SCAN+rVV10.", "definition": "A binding energy is the energy that takes one electron out of that atom's core shell, with the other electrons relaxed and the nuclei held, as in the main line of an X-ray photoelectron spectrum (XPS). It counts from the Fermi level. For a shift from a gas, the clean face's work function is added. A shift is this line less the other, so that a positive one is a higher binding energy. Its initial-state part is the change in the depth of the shell's Kohn–Sham level without a hole, and its final-state part is the rest, which is negative where the hole is better screened. Satellites, multiplets and vibrations are left out.", "method": "Plane-wave PAW DFT in VASP 6.6.1, in r²SCAN, RPBE and PBEsol, all on that one structure, with a cutoff of 450 eV, real-space projectors, Gaussian smearing of 0.15 eV, a shifted 3×3 mesh, and the Coulomb kernel cut off across the vacuum. The PAW files are Ni, Si_GW and Br_GW. Each energy is the difference of two self-consistent total energies, with and without the hole (ΔSCF). The hole is spherical and has no spin, and the rest of the core is frozen. The runs have no spin. The electron goes to the Fermi level. Our own classical correction, for a charge and its mirror image with the calculated dipole, takes out the repulsion of the hole's periodic images. Charges are Bader's, from critic2, and count the hole's own. They're only a rough guide to a shift, since a hole makes its atom's basin swell, and the border between two atoms of one element moves easily. So a species' gain of Bader electrons overstates what the hole draws from the slab, most of all where its atom is bonded to the surface. A bond here is a distance within about 0.4 Å of the sum of two covalent radii.", "scale": "The calculation gives only differences, so each functional is made to match one measured line of each element, which no shift depends on: Si 2p3/2 at 107.1 eV in SiH4 gas (our estimate from the 107.3 eV that Ozaki et al., 2016 give for Si 2p, which we take for the doublet's centre); Br 3d5/2 at 77.36 eV in HBr gas (as given by Beach, 1985); Ni 2p3/2 at 852.8 eV from the Fermi level in NiAl (as given by Hsu et al., 1988).", "known_errors": "Our lab check was on faces of metals, clean and with atoms or small molecules. r²SCAN missed 19 measured shifts of the substrate's own top atoms by 0.07 eV on average, or 20% of their mean size (RPBE by 0.06 eV and PBEsol by 0.06 eV), and by 0.1 at most, and had the right sign in 15 of the 15 of 0.2 eV or more. It missed 34 binding energies by 0.20 eV on average, or 0.05% (RPBE by 0.26 eV and PBEsol by 0.27 eV), and by 0.7 at most. In a change of those from one species or surface to another it missed by 0.29 eV, or 23% of the changes' mean size. That met our own marks. It had no case like this one, with such a species on this sort of substrate, so these values' errors may be larger. The scale of Ni is set in a metallic crystal, and carries over to other materials less well. On such scales r²SCAN's binding energies of gases were off from measurements by -0.1 to +0.1 eV for Sn, -1.2 to -0.3 eV for Ti, -1.1 to -0.3 eV for Cr, +0.3 to +0.4 eV for Fe and +0.2 to +0.9 eV for Co (at most 0.3%), and no other element was tested. A distance between such a line and another element's has that error too, and shifts between like compounds should be surer. On the molecules by which we chose the PAW files, r²SCAN's shifts differed on average from those of all-electron PySCF, whose whole core relaxes, by 0.18 eV for Si (7%; 6 molecules; 0.11 eV in the final-state part alone), 0.08 eV for Br (3%; 4 molecules; 0.01 eV in the final-state part alone) and 0.08 eV for Ni (8%; 3 molecules; 0.23 eV in the final-state part alone). In tests on Al, Cu or Ru, a line moved by 0.02 eV on average and 0.07 at most with the holes twice as far apart, at the same coverage (6 holes, in PBEsol); by 0.01 eV on average and 0.02 at most with a finer k-mesh (6 holes, in PBEsol); by 0.04 eV on average and 0.14 at most with a cutoff of 600 eV and exact projectors (6 holes, in r²SCAN). At the top of a tall species the holes' distance moved one by 0.11 eV. No thicker slab of a metal was tested. No shift of a surface species from a free molecule was checked against measurements, and such a one also has the error of the face's vacuum level. The lines are for this coverage, and include the field of the species in the other cells. In three PBEsol tests outside metals, a quarter of the coverage moved a line by 0.14 to 0.37 eV, or 14 to 27% of the species' change to the vacuum level. A line also depends on its structure: bonds 0.02 Å shorter moved one molecule's Hf 4f by 0.22 eV.", "substrate": {"about": "Its own lines are of a hole in a supercell of 96 atoms of the bulk crystal, at the slab's calculated lattice. The scales' crystals have lattices of their own, so even a pure metal's line can differ a little from the one that sets its scale.", "binding_energy_eV": {"Ni 2p3/2": {"r²SCAN": 853.74, "RPBE": 853.68, "PBEsol": 853.66}, "Si 2p3/2": {"r²SCAN": 99.57, "RPBE": 99.68, "PBEsol": 99.77}}, "clean_face's_work_function_eV": {"r²SCAN": 4.72, "RPBE": 4.54, "PBEsol": 4.73}, "work_function_with_the_species_in_r²SCAN_eV": 4.17}, "lines": [{"line": "Si 2p3/2", "atom": "Si1", "which_is": "Si in SiBr4, bonded to 4 Br", "atoms_like_it_with_itself": 1, "bond_lengths_ang": {"Br": [2.19, 2.19, 2.21, 2.24]}, "height_over_the_clean_face's_outermost_heavy_atom_ang": 3.7, "binding_energy_eV": {"r²SCAN": 102.75, "RPBE": 102.49, "PBEsol": 102.53}, "shifts": [{"from": "the substrate's own line", "eV": {"r²SCAN": 3.18, "RPBE": 2.81, "PBEsol": 2.77}, "initial-state_part_in_r²SCAN_eV": 3.08, "final-state_part_in_r²SCAN_eV": 0.1}, {"from": "free SiBr4's Si bonded to 4 Br", "eV": {"r²SCAN": -2.18, "RPBE": -2.3, "PBEsol": -2.21}, "initial-state_part_in_r²SCAN_eV": 0.63, "final-state_part_in_r²SCAN_eV": -2.81}], "in_r²SCAN": {"bader_charge_without_and_with_the_hole_e": [2.53, 1.13], "species'_gain_of_bader_electrons_with_the_hole": 1.02, "correction_for_the_hole's_images_already_included_eV": 0.0}}, {"line": "Br 3d5/2", "atom": "Br2", "which_is": "Br in SiBr4, bonded to Si, and to Ni of the surface", "atoms_like_it_with_itself": 1, "bond_lengths_ang": {"Si": [2.24], "surface Ni": [2.57]}, "height_over_the_clean_face's_outermost_heavy_atom_ang": 2.6, "binding_energy_eV": {"r²SCAN": 70.53, "RPBE": 70.45, "PBEsol": 70.42}, "shifts": [{"from": "free SiBr4's Br bonded to Si", "eV": {"r²SCAN": -1.29, "RPBE": -1.45, "PBEsol": -1.38}, "initial-state_part_in_r²SCAN_eV": 1.06, "final-state_part_in_r²SCAN_eV": -2.35}], "in_r²SCAN": {"bader_charge_without_and_with_the_hole_e": [-0.62, -0.07], "species'_gain_of_bader_electrons_with_the_hole": 0.66, "correction_for_the_hole's_images_already_included_eV": -0.01}}, {"line": "Br 3d5/2", "atom": "Br3", "which_is": "Br in SiBr4, bonded to Si", "atoms_like_it_with_itself": 3, "bond_lengths_ang": {"Si": [2.19]}, "height_over_the_clean_face's_outermost_heavy_atom_ang": 5.8, "doubt": "The hole draws much of an electron from the slab, although it lies over 4 Å above the surface. That state may be weak in a spectrum, whose main line would then lie higher.", "binding_energy_eV": {"r²SCAN": 70.63, "RPBE": 70.51, "PBEsol": 70.46}, "shifts": [{"from": "free SiBr4's Br bonded to Si", "eV": {"r²SCAN": -1.2, "RPBE": -1.39, "PBEsol": -1.34}, "initial-state_part_in_r²SCAN_eV": 0.73, "final-state_part_in_r²SCAN_eV": -1.93}], "in_r²SCAN": {"bader_charge_without_and_with_the_hole_e": [-0.64, -0.06], "species'_gain_of_bader_electrons_with_the_hole": 0.84, "range_of_the_like_atoms'_initial-state_shifts_from_this_one_eV": [-0.04, 0.14], "correction_for_the_hole's_images_already_included_eV": -0.09}}, {"line": "Ni 2p3/2", "atom": "Ni4", "which_is": "surface Ni bonded to 4 Si, and to Br of the species", "atoms_like_it_with_itself": 1, "bond_lengths_ang": {"Si": [2.24, 2.24, 2.31, 2.36], "species Br": [2.57]}, "height_over_the_clean_face's_outermost_heavy_atom_ang": 0.2, "binding_energy_eV": {"r²SCAN": 852.9, "RPBE": 852.87, "PBEsol": 852.87}, "shifts": [{"from": "the substrate's own line", "eV": {"r²SCAN": -0.84, "RPBE": -0.81, "PBEsol": -0.79}, "initial-state_part_in_r²SCAN_eV": -0.85, "final-state_part_in_r²SCAN_eV": 0.01}], "in_r²SCAN": {"bader_charge_without_and_with_the_hole_e": [-0.41, -0.01], "correction_for_the_hole's_images_already_included_eV": 0.0}}], "agreement_of_the_functionals": {"shifts_whose_sign_they_agree_on": 5, "shifts_whose_sign_they_disagree_on": 0, "their_mean_span": "0.19 eV, or 11% of the shifts' mean size"}, "clean_face's_top_atoms'_binding_energies_in_r²SCAN_eV": ["Si bonded to 4 Ni and Si, 0.0 Å deep: 98.99", "Ni bonded to 4 Si, 0.0 Å deep: 852.90", "Si bonded to 5 Ni, 0.0 Å deep: 99.49", "Ni bonded to 5 Si, 0.1 Å deep: 852.82", "Ni bonded to 6 Si, 1.4 Å deep: 853.49", "Si bonded to 6 Ni and Si, 1.7 Å deep: 99.35", "Ni bonded to 6 Si, 2.0 Å deep: 853.55"], "structure": {"about": "In Å, with z along the outward normal. The atoms with lines are numbered, and the rest of the species and the slab's nearest atoms follow.", "cell_ang": [[10.179, 0.0, 0.0], [0.0, 11.095, 0.0], [0.0, 0.0, 23.0]], "atoms": ["Si1 0.00 0.00 0.00", "Br2 -1.90 -0.43 -1.11", "Br3 -0.50 0.44 2.09", "Ni4 -1.23 -0.99 -3.53", "Br 1.33 -1.73 -0.15", "Br 0.95 1.76 -0.94", "Si -0.28 -1.90 -5.33", "Si 0.45 0.47 -3.83", "Si -2.67 -0.08 -5.09", "Si -1.96 -3.22 -3.72", "Ni -3.73 -1.68 -3.77", "Ni 1.37 -1.66 -3.80", "Ni -1.12 1.62 -5.07", "Ni -1.17 -0.46 -6.92"]}, "run_times": ["the ground state of a slab in VASP, in PBEsol and then RPBE and then r²SCAN (85 atoms): 1,464 s on 16 vCPUs (Intel Xeon).", "a core hole of a slab in VASP, in PBEsol and then RPBE and then r²SCAN, 4 runs (85 atoms): 1,640 to 2,168 s each on 16 vCPUs (AMD EPYC, Intel Xeon)."]}